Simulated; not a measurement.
{"formula": "Pd3CrO6", "space_group": "Cmmm", "property": "orbital make-up of the electronic states", "method": {"name": "r²SCAN, with Löwdin's projections of the states", "program": "our DFT code", "known_error": "In our tests on 61 crystals, our DFT code and VASP agreed within 0.05 eV on a centre and 1 point on a share nine times in ten, but another choice of orbitals often changes a share by 10 to 60% of itself, and typically moves a centre by 0.1 eV, or by 0.3 for an early metal's d and 0.7 for a metal's p."}, "notes": ["Our DFT code projects the states on free atoms' orbitals, made orthogonal by Löwdin's method, and our own script averages over energy, so counts and shares are approximate.", "A shell's centre is the mean energy of the middle 80% of its filled states, over all its element's atoms, and its marks are the means around their 10% and 90% points. Its count includes its share of the bonds, so a formally empty shell has one too.", "What a shell has below the lowest energy that is counted, as in the 2s bands of N, O and F, is left out, so its count can be short.", "Energies are from the Fermi level, and states are counted down to −12 eV. A shell may have gaps between its marks, so its centre is a mean and needn't be a level. Weight in a distant band can pull a mark far out, and the centre too.", "Densities of states are of both spins, and are converged to about 5%, except beside narrow peaks and in dips. Those at the Fermi level are averaged over about 0.1 eV, so beside a steep edge they take in its tail.", "The rest of the states lies in shells that aren't named, such as most elements' outer s, or in no orbital, as between the atoms. Most metals' empty p shells aren't projected on, so their neighbours' counts and shares take in part of that weight.", "The remaining notes are on the crystal's structure and ground state.", "Without a U, r²SCAN can turn an insulating oxide or halide with moments into a metal.", "r²SCAN can give a metal moments that are too large, or that the real one lacks, and can choose the wrong order."], "caution": "The crystal's structure or ground state is in some doubt; see the notes after the results.", "structure": {"cell": {"a": 7.207, "b": 9.905, "c": 3.09}, "sites": [["Pd", "2a", 0, 0, 0], ["Pd", "4f", 0.25, 0.25, 0.5], ["Cr", "2b", 0.5, 0, 0], ["O", "4j", 0, 0.3689, 0.5], ["O", "8p", 0.212, 0.1236, 0]], "relaxed_in": "r²SCAN", "starting_structure": "a calculated one from the Alexandria database"}, "values": {"filled_shells": {"Pd 4d": {"electrons_per_atom": 8.2, "centre_eV": -3.8, "lower_mark_eV": -7.3, "upper_mark_eV": -1.5}, "Cr 3d": {"electrons_per_atom": 4.1, "centre_eV": -2.64, "lower_mark_eV": -6.2, "upper_mark_eV": -0.9}, "O 2p": {"electrons_per_atom": 4.9, "centre_eV": -4.88, "lower_mark_eV": -7.5, "upper_mark_eV": -1.9}}, "states_at_the_fermi_level_per_eV_per_atom": 0.076, "mean_states_per_eV_per_atom_in_ranges_from_the_fermi_level": {"−1.5 to 0 eV": 0.35, "−0.3 to 0 eV": 0.28, "0 to 0.3 eV": 0.17, "0 to 1.5 eV": 0.46}, "shares_at_the_fermi_level_percent": {"Pd 4d": 44, "O 2p": 36, "Cr 3d": 11, "the rest": 9}, "states_at_the_fermi_level_per_eV_per_atom_of_its_element": {"Pd 4d": 0.11, "Cr 3d": 0.083, "O 2p": 0.046}}, "ground_state": {"method": "r²SCAN", "program": "our DFT code", "energy_above_hull_meV_per_atom": 132, "magnetic_order": "antiferromagnetic"}, "notes_on_the_results": {"notes": ["Within 1.5 eV of the Fermi level the density of states, per eV and atom and averaged over about 0.1 eV, is highest (1.05) at −1.45 eV. Within 1.5 eV of the Fermi level it is lowest (0.065) at +0.05 eV.", "The remaining notes are on the crystal's structure and ground state.", "In its magnetic order, a distortion shifts atoms by up to 0.04 Å, which is averaged out in the structure that is given."]}, "run_times": {"this_property": ["Our DFT code, r²SCAN single point with density of states (20 atoms, 240 k-points, 1,323-point k-mesh for the density of states, spin-polarised): 2.6 min on 16 vCPUs (AMD EPYC)."]}}